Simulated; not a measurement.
{"formula": "Ba2Mg2Zn", "space_group": "C2/c", "property": "relaxed structure and formation energy", "method": {"name": "r²SCAN", "program": "dft", "known_error": "On alloys and other crystals with few anions or none in our tests, it missed measured formation enthalpies by 0.05 eV per atom and volumes by 1.5% on average. Its competing phases and elements may have used any of our builds. Put on one zero, their energies agreed within 0.13 meV per atom in nine of ten, but about one magnetic run in fifty ended in another state."}, "notes": ["A learned potential took the relaxation's first steps, and DFT finished it. No distortion of lower symmetry was looked for, except any that an order of spins or orbitals brings, so the crystal may be unstable against one.", "The hull is built from a list of measured and predicted phases of these elements, in the same method. Most of those were relaxed by a learned potential and then loosely by DFT, which in a few left the potential's cell as it was.", "The states at the Fermi level are averaged over about 0.1 eV.", "The formation energy is relative to bcc Ba, hcp Mg and hcp Zn.", "Our list of phases has no other structure of this formula, so none was compared."], "caution": "Some of these results are doubtful; see the notes after them.", "structure": {"cell": {"a": 12.199, "b": 7.548, "c": 8.073, "beta": 109.68}, "sites": [["Ba", "8f", 0.1678, 0.0806, 0.1425], ["Mg", "8f", 0.0813, 0.3826, 0.4531], ["Zn", "4e", 0, 0.6948, 0.25]], "relaxed_in": "r²SCAN", "before_relaxation": {"source": "a calculated one from the Alexandria database", "space_group": "C2/c", "cell": {"a": 12.243, "b": 7.443, "c": 8.203, "beta": 109.67}, "sites": [["Ba", "8f", 0.1675, 0.0815, 0.145], ["Mg", "8f", 0.0838, 0.3836, 0.4519], ["Zn", "4e", 0, 0.7009, 0.25]]}}, "values": {"formation_energy_eV_per_atom": -0.085, "energy_above_hull_meV_per_atom": 49, "cohesive_energy_eV_per_atom": 1.88, "band_gap_eV": 0.0, "states_at_fermi_level_per_eV_per_atom": 0.77, "unenhanced_sommerfeld_coefficient_mJ_per_K2_per_mol_of_atoms": 1.82, "density_g_per_cm3": 3.69, "volume_Å3_per_atom": 35.0, "magnetic_order": "ferromagnetic", "kind_of_order_is_decided_in_this_method": false, "net_moment_μB_per_formula_unit": 0.29, "dimensions_of_bonding": 3, "is_polar": false, "nearest_neighbours_Å": {"Mg–Zn": 2.85, "Ba–Zn": 3.57}, "neighbours": {"Ba": "3 Zn (1 at 3.57, 1 at 3.82 and 1 at 3.94 Å), 5 Mg at 3.66 to 3.82 Å and 6 Ba at 4.15 to 4.36 Å [1 more Mg at 4.33 Å]", "Mg": "2 Zn at 2.85 and 2.94 Å, 2 Mg at 2.94 and 3.21 Å and 5 Ba at 3.66 to 3.82 Å", "Zn": "4 Mg (2 at 2.85 and 2 at 2.94 Å) and 6 Ba (2 at 3.57, 2 at 3.82 and 2 at 3.94 Å)"}, "lowest_mixture_of_other_formulas": [{"formula": "BaMg2", "space_group": "P6_3/mmc", "share_of_atoms": 0.6, "formation_energy_eV_per_atom": -0.097, "structure_is_from": "the Materials Project"}, {"formula": "Ba2Zn3", "space_group": "Immm", "share_of_atoms": 0.25, "formation_energy_eV_per_atom": -0.215, "structure_is_from": "Alexandria"}, {"formula": "Ba2Zn", "space_group": "I4/mmm", "share_of_atoms": 0.15, "formation_energy_eV_per_atom": -0.149, "structure_is_from": "the Materials Project"}], "energy_above_that_mixture_meV_per_atom": 49}, "notes_on_the_results": {"notes": ["The magnetic order is undecided, since a rougher run with opposed spins, which are slight within the atomic spheres, ended near or below parallel spins and wasn't followed up. DFT often gives a metal weak moments that the real one lacks, so this one's may not be real."]}, "run_times": {"relaxation_and_ground_state": ["The learned potential PET-MAD, first guess at the structure, which DFT may not use (10 atoms): 12 s on 4 vCPUs (AMD EPYC).", "r²SCAN single point, 2 runs (10 atoms): 14 s (100 k-points, light settings) and 47 s (24 k-points, spin-polarised) on 4 vCPUs (Intel Xeon).", "r²SCAN single point, 9 runs (spin-polarised): from 16 s (10 atoms, 100 k-points, light settings) to 50 s (10 atoms, 288 k-points) on 16 vCPUs (AMD EPYC), summing to 3.8 min.", "r²SCAN relaxation (10 atoms, 100 k-points, spin-polarised, 7 steps): 51 s on 16 vCPUs (AMD EPYC).", "r²SCAN single point with band energies (10 atoms, 288 k-points, bands at 194 k-points, spin-polarised): 74 s on 16 vCPUs (AMD EPYC).", "Together these used 99 vCPU-minutes."]}}